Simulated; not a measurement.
{"formula": "Bi2O2(SeO4)", "space_group": "Ccce", "property": "lattice thermal conductivity", "of": {"temperature_K": 300}, "method": {"name": "the phonons' Boltzmann equation with three-phonon, four-phonon and isotope scattering, and wave-like tunnelling between branches, on forces from r²SCAN", "program": "The DFT code, phono3py 4.13 and FourPhonon 1.3, with our own scripts for the force constants", "known_error": "In our test of r²SCAN near 300 K on 7 crystals with such strongly damped phonons, it was typically a factor of 1.4 from the measured value, and mostly too low."}, "notes": ["The crystal is taken as perfectly ordered, and any mixing of its elements on one kind of site, as in a solid solution, would usually lower the conductivity, and greatly if their masses differ widely.", "The conductivity is a mean over directions, for the perfect lattice as it is at 0 K, whether or not that survives to this temperature.", "The force constants were fitted to the forces in 78 randomly displaced supercells, with Born charges found by perturbation theory with r²SCAN.", "The strongest bonds set the cubic forces' share, which says little of a loosely held atom.", "The carriers' medians are weighted by the heat that each mode carries, and that of the free path needn't be the product of the other two. These medians follow whichever modes still carry the heat, so more scattering can raise them.", "Branches are counted from the lowest at each wavevector.", "The phonons' mesh has 486 wavevectors, and a listed mode's share of the heat is that of all its equivalent wavevectors together. The modes nearest Γ also stand for the longer waves that the mesh misses, so their shares, and those of the lowest frequencies, depend on the mesh. The four-phonon rates are sampled at random, so the lifetime and share of a mode that is scattered mostly that way can be far off.", "Tunnelling between branches is in the conductivity, and is left out of the shares of the heat and of the medians.", "The grains' walls are taken to scatter every phonon. The values by axis within one grain have the bulk crystal's tunnelling.", "Wavevectors q are in the reciprocal axes of the conventional cell. After ≡ comes the shortest equivalent one.", "The vibrations are calculated without spin–orbit coupling, which can shift them with such heavy atoms.", "The remaining notes are on the crystal's structure and ground state.", "With spin–orbit coupling a gap in r²SCAN is usually too narrow, so it needn't be nearer the real one than the gap without."], "caution": "Some of these results are doubtful; see the notes after them.", "structure": {"origin_choice": 2, "cell": {"a": 5.727, "b": 15.221, "c": 5.746}, "sites": [["Bi", "8f", 0, 0.5788, 0.25], ["Se", "4a", 0, 0.25, 0.25], ["O", "8h", 0.25, 0, 0.0116], ["O", "16i", 0.1569, 0.1803, 0.4063]], "relaxed_in": "r²SCAN", "starting_structure": "a guess, made by putting other elements into another crystal's structure, and relaxing or resizing it with learned potentials"}, "values": {"conductivity_W_per_m_K": 1.6, "conductivity_by_axis_W_per_m_K": {"a": 1.9, "b": 1.0, "c": 1.9}, "isotopically_pure_conductivity_W_per_m_K": 1.6, "conductivity_in_100_nm_grains_W_per_m_K": 1.4, "conductivity_by_axis_within_one_100_nm_grain_W_per_m_K": {"a": 1.8, "b": 0.86, "c": 1.7}, "frequency_below_which_heat_is_carried_in_100_nm_grains_cm-1": {"50%": 81, "90%": 309}, "percent_of_heat_by_the_lowest_three_branches_in_100_nm_grains": 39, "lattice_thermal_diffusivity_mm2_per_s": 0.67, "isochoric_heat_capacity_MJ_per_m3_K": 2.36, "heat_carriers": {"median_free_path_nm": 2.9, "median_speed_km_per_s": 2.0, "median_lifetime_ps": 2.0, "percent_of_heat_capacity_that_carries_half_the_heat": 3.4}, "frequency_below_which_heat_is_carried_cm-1": {"50%": 69, "90%": 296}, "percent_of_heat_by_frequency_cm-1": {"0 to 50": 43, "50 to 100": 21, "100 to 150": 8, "150 to 200": 7, "200 to 250": 7, "250 to 300": 4, "300 to 350": 3, "350 to 400": 1, "400 to 450": 2, "over 450": 3}, "percent_of_heat_by_branch": {"1": 14, "2": 20, "3": 11, "4": 2, "5": 2, "6": 1, "7 to 54": 49}, "modes_that_carry_the_most_heat": [{"branch": 3, "at": "q = (0, 1/3, 0)", "equivalent_wavevectors": 2, "frequency_cm-1": 35, "speed_km_per_s": 4.6, "lifetime_ps": 12, "percent_of_heat": 3.1}, {"branch": 2, "at": "q = (0, 1/3, 1/9)", "equivalent_wavevectors": 4, "frequency_cm-1": 23, "speed_km_per_s": 2.3, "lifetime_ps": 26, "percent_of_heat": 2.7}, {"branch": 2, "at": "q = (1/9, 1/3, 0)", "equivalent_wavevectors": 4, "frequency_cm-1": 21, "speed_km_per_s": 2.1, "lifetime_ps": 24, "percent_of_heat": 2.1}, {"branch": 3, "at": "q = (0, 0, 1/9)", "equivalent_wavevectors": 2, "frequency_cm-1": 30, "speed_km_per_s": 4.4, "lifetime_ps": 9.4, "percent_of_heat": 1.9}, {"branch": 3, "at": "q = (1/9, 0, 0)", "equivalent_wavevectors": 2, "frequency_cm-1": 29, "speed_km_per_s": 4.3, "lifetime_ps": 9.7, "percent_of_heat": 1.9}, {"branch": 2, "at": "q = (1/9, 0, 0)", "equivalent_wavevectors": 2, "frequency_cm-1": 17, "speed_km_per_s": 2.5, "lifetime_ps": 28, "percent_of_heat": 1.8}, {"branch": 2, "at": "q = (1/9, 1/3, 1/9)", "equivalent_wavevectors": 8, "frequency_cm-1": 27, "speed_km_per_s": 2.1, "lifetime_ps": 12, "percent_of_heat": 1.7}, {"branch": 3, "at": "q = (1/9, 0, 1/9)", "equivalent_wavevectors": 4, "frequency_cm-1": 40, "speed_km_per_s": 4.2, "lifetime_ps": 5.0, "percent_of_heat": 1.7}], "heat_capacity_weighted_anharmonic_linewidth_percent_of_frequency": 6.9, "cubic_forces_at_classical_thermal_displacements_percent_of_harmonic": 15, "four_phonon_percent_of_heat_carrying_phonons_scattering": 17, "tunnelling_percent_of_conductivity": 28}, "ground_state": {"method": "r²SCAN", "program": "dft", "energy_above_hull_meV_per_atom": 9, "magnetic_order": "none"}, "notes_on_the_results": {"notes": ["The conductivity would be 17% higher without four-phonon scattering, and unchanged in the relaxation-time approximation.", "Our own correction for the longest sound waves, which phono3py's mesh samples poorly, gives 8% of the conductivity.", "Tunnelling isn't calculated again for the mean values without four-phonon scattering, with one isotope of each element and in grains, but is held at 0.45 W/(m K).", "By the fitted force constants, the lowest optical mode at Γ is 45 cm⁻¹, with 94% of its kinetic energy on Bi; and the lowest mode of the waves that double the cell, at the zone-boundary point q = (1, 0, 0) ≡ (0, 1, 0), is 34 cm⁻¹, moving the atoms mostly along a, with 97% of its kinetic energy on Bi. Under 40 cm⁻¹ the fit can be off by tens of cm⁻¹, and can hide a weak instability.", "At 300 K its phonons are strongly damped. Heat then also shifts their frequencies, which is left out, and can change the value by a third or more.", "A separate calculation of its harmonic spectrum, by frozen waves, found no imaginary mode at its own wavevectors.", "The remaining notes are on the crystal's structure and ground state.", "Without spin–orbit coupling, a wide gap in r²SCAN of an oxide of Bi is typically within about 10% of the measured edge of absorption."]}, "run_times": {"this_property": ["Drawing of randomly displaced supercells: 2 s on 4 vCPUs (AMD EPYC).", "r²SCAN single point, 70 runs: from 9 s (72 atoms, 4 k-points) to 29 s (90 atoms, 6 k-points) on 16 vCPUs (AMD EPYC), summing to 21 min.", "r²SCAN single point, 12 runs: from 14 s (54 atoms, 4 k-points) to 28 s (90 atoms, 2 k-points) on 4 vCPUs (AMD EPYC), summing to 4.2 min.", "r²SCAN DFPT permittivity and Born charges with their ground state (18 atoms, 75 k-points, further k-points of its own for the field's response): 27 s on 16 vCPUs (AMD EPYC).", "phono3py and FourPhonon, phonon Boltzmann transport with three-phonon scattering and randomly sampled four-phonon processes, after a fit of force constants to given forces (18 atoms, 486 three-phonon q-points): 6.7 min on 16 vCPUs (AMD EPYC).", "Together these used 7.7 vCPU-hours."]}}